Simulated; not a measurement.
{"formula": "CeAgVO5", "space_group": "C2/c", "property": "relaxed structure and formation energy", "method": {"name": "r²SCAN", "program": "dft", "known_error": "On oxides and halides in our tests, it missed measured formation enthalpies by 0.07 eV per atom and volumes by 1% on average. Its competing phases and elements may have used any of our builds. Put on one zero, their energies agreed within 0.13 meV per atom in nine of ten, but about one magnetic run in fifty ended in another state."}, "notes": ["A learned potential took the relaxation's first steps, and DFT finished it. No distortion of lower symmetry was looked for, except any that an order of spins or orbitals brings, so the crystal may be unstable against one.", "The hull is built from a list of measured and predicted phases of these elements, in the same method. Most of those were relaxed by a learned potential and then loosely by DFT, which in a few left the potential's cell as it was.", "In our tests the cohesive energies of 22 transition metals missed by 0.4 eV per atom on average, and a compound carries its elements' errors in proportion.", "A label such as O1 counts that element's sites, in the structure's order.", "The formation energy is relative to fcc Ag, fcc Ce, bcc V and O₂ molecules.", "Our list of phases has no other structure of this formula, so none was compared.", "r²SCAN puts Cu's and Ag's filled d levels too high, so such a compound's gap is typically 0.8 to 1.5 eV too narrow, and can close."], "structure": {"cell": {"a": 8.134, "b": 9.016, "c": 8.131, "beta": 116.92}, "sites": [["Ag", "4e", 0, 0.3184, 0.25], ["Ce", "4a", 0, 0, 0], ["V", "4e", 0, 0.6475, 0.25], ["O", "4e", 0, 0.0777, 0.25], ["O", "8f", 0.0398, 0.2435, 0.601], ["O", "8f", 0.1876, 0.4654, 0.871]], "relaxed_in": "r²SCAN", "before_relaxation": {"source": "a calculated one from the Alexandria database", "space_group": "C2/c", "cell": {"a": 8.385, "b": 9.052, "c": 8.266, "beta": 117.93}, "sites": [["Ag", "4e", 0, 0.3153, 0.25], ["Ce", "4a", 0, 0, 0], ["V", "4e", 0, 0.6437, 0.25], ["O", "4e", 0, 0.0737, 0.25], ["O", "8f", 0.0223, 0.245, 0.591], ["O", "8f", 0.1911, 0.4705, 0.8603]]}}, "values": {"formation_energy_eV_per_atom": -2.492, "energy_above_hull_meV_per_atom": 61, "cohesive_energy_eV_per_atom": 5.71, "band_gap_eV": 1.72, "gap_is_direct": false, "least_direct_gap_eV": 1.74, "density_g_per_cm3": 4.73, "volume_Å3_per_atom": 16.61, "magnetic_order": "none", "dimensions_of_bonding": 3, "is_polar": false, "nearest_neighbours_Å": {"V–O": 1.7, "Ce–O": 2.15, "Ag–O": 2.17}, "neighbours": {"Ag": "5 O (1 at 2.17, 2 at 2.40 and 2 at 2.80 Å)", "Ce": "6 O (2 at 2.15, 2 at 2.29 and 2 at 2.31 Å) [CeO₆ octahedron]", "V": "4 O (2 at 1.70 and 2 at 1.72 Å) [VO₄ tetrahedron]", "O1": "2 Ce at 2.15 Å and 1 Ag at 2.17 Å", "O2": "1 V at 1.70 Å, 1 Ce at 2.31 Å and 1 Ag at 2.80 Å", "O3": "1 V at 1.72 Å, 1 Ce at 2.29 Å and 1 Ag at 2.40 Å"}, "shortest_distances_of_other_pairs_Å": {"Ag–V": 2.97, "Ag–Ce": 3.52, "Ce–V": 3.77}, "lowest_mixture_of_other_formulas": [{"formula": "AgVO3", "space_group": "Cm", "share_of_atoms": 0.625, "formation_energy_eV_per_atom": -1.854, "structure_is_from": "the Materials Project"}, {"formula": "CeO2", "space_group": "Fm-3m", "share_of_atoms": 0.375, "formation_energy_eV_per_atom": -3.718, "structure_is_from": "the Materials Project"}], "energy_above_that_mixture_meV_per_atom": 61}, "notes_on_the_results": {"notes": ["Through its 5 O, Ag shares edges with 2 Ce and 1 V, and corners with 2 Ce and 2 V. Through its 6 O, Ce shares edges with 2 Ag, and corners with 2 Ag, 2 Ce (Ce–O–Ce 142°) and 4 V. Through its 4 O, V shares an edge with 1 Ag, and corners with 2 Ag and 4 Ce.", "No moments survive from a start with parallel spins.", "The band gap is indirect, from the zone-boundary point k = (0.5, 0.5, −0.5) to Γ. The least direct gap lies at a point near k = (0.43, 0.54, −0.41). Here k is in the reciprocal axes of the conventional cell."]}, "run_times": {"relaxation_and_ground_state": ["The learned potential PET-OMat, first guess at the structure, which DFT may not use (16 atoms): 10 s on 4 vCPUs (Intel Xeon).", "r²SCAN single point (16 atoms, 32 k-points, spin-polarised): 27 s on 4 vCPUs (Intel Xeon).", "r²SCAN single point (16 atoms, 144 k-points): 15 s on 16 vCPUs (Intel Xeon).", "r²SCAN relaxation (16 atoms, 32 k-points, 7 steps): 17 s on 16 vCPUs (AMD EPYC).", "r²SCAN single point with band energies (16 atoms, 36 k-points, bands at 76 k-points): 10 s on 16 vCPUs (Intel Xeon).", "r²SCAN single point with band energies, 2 runs (16 atoms, 36 k-points): 21 s (bands at 15 k-points) and 23 s (bands at 20 k-points) on 4 vCPUs (Intel Xeon).", "Together these used 17 vCPU-minutes."]}}